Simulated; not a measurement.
{"material": "amorphous Si₇₁La₂₁B₈ oxynitride with 67% N", "nominal_atomic_percent": {"B": 3.35, "La": 8.79, "N": 38.96, "O": 19.19, "Si": 29.71}, "how_its_cells_were_made": "The learned potential PET-MAD-S 1.6 cooled 6 melts of about 99 atoms (starting temperature 3900 to 4300 K) at 110 to 120 K/ps, with its pressure corrected to DFT's, to 45% of their starting temperature, and then to 300 K in a few ps. VASP, in r²SCAN+rVV10 without spin, then relaxed each glass's atoms and volume at 0 K. Springs kept the hot anions from pairing. So fast a quench leaves more disorder than a real glass has, and the composition may really crystallise or unmix.", "caution": "Some of these results are doubtful; see the notes after them.", "cell": "Number 6 of 6. One cell's values scatter about the glass's.", "atoms_in_the_cell": {"B": 3, "La": 8, "N": 39, "O": 18, "Si": 30}, "structure": {"method": "A learned potential's quench, last relaxed in r²SCAN+rVV10 by our DFT code.", "cubic_cell_side_angstrom": 10.852, "positions_angstrom": {"B": [[3.67, 6.09, 3.93], [0.66, 0.52, 10.09], [7.31, 9.21, 3.63]], "La": [[10.41, 9.78, 2.48], [5.8, 7.5, 6.12], [7.24, 5.42, 9.57], [3.84, 6.7, 0.66], [6.19, 1.12, 6.08], [10.71, 0.9, 6.87], [1.46, 4.24, 8.19], [3.49, 9.05, 3.52]], "N": [[3.59, 4.07, 0.97], [7.12, 1.38, 1.21], [9.85, 1.26, 2.64], [4.11, 2.0, 2.76], [1.07, 1.39, 9.16], [6.78, 5.99, 4.67], [8.47, 3.53, 0.16], [8.03, 7.51, 10.82], [7.01, 9.63, 4.87], [4.91, 10.45, 2.05], [3.36, 3.07, 9.22], [1.61, 10.13, 6.32], [0.37, 3.41, 4.17], [2.5, 6.53, 7.72], [8.4, 0.08, 6.87], [9.89, 5.27, 0.97], [1.45, 2.75, 1.8], [7.8, 1.61, 9.12], [3.28, 6.95, 5.01], [2.73, 2.56, 5.42], [4.05, 9.07, 7.46], [8.33, 3.48, 2.93], [7.78, 8.84, 2.46], [7.26, 5.82, 7.24], [10.04, 9.85, 5.05], [7.07, 3.36, 5.55], [0.46, 10.42, 0.13], [6.81, 1.49, 3.63], [1.83, 0.81, 3.23], [4.0, 0.11, 5.26], [5.74, 4.11, 2.97], [1.61, 5.84, 1.51], [3.18, 4.71, 3.69], [7.4, 5.93, 1.93], [2.85, 9.03, 0.92], [1.31, 5.05, 5.77], [4.68, 6.68, 2.97], [9.31, 5.39, 5.86], [3.19, 0.91, 0.22]], "O": [[9.82, 7.35, 2.26], [8.57, 9.82, 9.31], [4.3, 7.8, 9.44], [9.15, 7.25, 8.48], [6.63, 8.14, 8.67], [0.84, 3.98, 10.53], [10.63, 3.17, 6.77], [4.9, 5.29, 9.89], [9.85, 4.7, 8.97], [6.19, 10.46, 8.09], [3.38, 0.66, 8.05], [8.41, 8.05, 6.26], [0.67, 7.6, 5.99], [5.9, 3.08, 10.46], [1.24, 8.84, 3.8], [1.87, 8.79, 9.2], [5.07, 10.01, 10.22], [0.43, 7.83, 0.33]], "Si": [[1.45, 9.03, 10.76], [8.79, 6.64, 7.0], [8.27, 1.79, 2.49], [8.53, 9.62, 5.77], [5.27, 9.19, 8.82], [0.68, 9.1, 5.34], [8.21, 7.45, 1.61], [4.04, 10.26, 0.6], [8.17, 8.27, 9.38], [7.34, 2.24, 10.57], [0.42, 2.11, 3.04], [2.65, 1.52, 1.78], [6.9, 3.24, 3.88], [7.76, 0.11, 8.46], [3.03, 7.96, 8.39], [6.15, 5.79, 3.14], [4.43, 3.77, 10.28], [1.79, 4.23, 1.05], [3.2, 10.45, 6.76], [4.15, 3.76, 2.62], [3.1, 1.31, 4.42], [10.6, 4.29, 5.57], [0.1, 6.55, 1.32], [10.02, 4.24, 10.47], [1.98, 6.61, 6.1], [5.75, 1.02, 2.3], [8.46, 4.57, 1.64], [2.03, 3.9, 4.7], [2.82, 1.49, 9.38], [7.55, 4.95, 5.78]]}}, "density": {"method": "The volume that VASP's r²SCAN+rVV10 gave after the learned potential's quench.", "known_error": "It was 4% from the measured density (root mean square) in 45 oxide glasses and dense films.", "g_per_cm3": 3.66}, "thermal_conductivity": {"method": "Calculated by the harmonic theory of Allen and Feldman, in r²SCAN+rVV10 without spin, by our plane-wave PAW DFT code. That relaxed the cell's atoms again at its volume, to 0.003 eV/Å, and found its force constants by perturbation theory, at 500 eV and Γ. They were interpolated to 4×4×4 wavevectors, with the long-ranged forces of the Born charges. A mode's diffusivity sums its couplings to the others by the heat flux, and we gave that sum's delta function a Gaussian's standard deviation of 1.6 meV, which is four spacings of the lower half of the modes. The modes have Bose–Einstein statistics, and the structure is frozen at every temperature. Anharmonicity, the long free paths of sound waves, any electrons' heat and a film's interfaces are left out.", "known_error": "It usually reads low, and it failed its check on films. For about 55 bulk oxide glasses at room temperature, it gave a median 0.8 of the measured value, and 0.65 to 1.1 for eight in ten. About a quarter of those were measured as diffusivities, which we multiplied by our own heat capacities. For 19 oxide and nitride films the median was 0.8 too, but that range was 0.5 to 1.6, and it predicted the changes between one laboratory's films no better than assuming none. In–Zn and In–Ga–Zn oxides read 0.45 to 0.75, and no oxide of Hf or Zr could be checked. Other temperatures are nearly unchecked, and the cold values can be much lower still, as Si₃N₄'s was at 100 K.", "at_300_k_w_per_m_k": 0.778, "along_x_y_and_z_at_300_k_w_per_m_k": [0.811, 0.756, 0.768], "by_temperature_w_per_m_k": {"100 K": 0.327, "150 K": 0.485, "200 K": 0.609, "250 K": 0.704, "300 K": 0.778, "400 K": 0.88, "500 K": 0.943, "600 K": 0.983}}, "dielectric_response": {"method": "Perturbation theory in r²SCAN+rVV10 by our DFT code, on a shifted 2×2×2 mesh, with the ions' part from the harmonic modes at Γ. One soft mode can dominate that part in a cell.", "known_error": "These weren't themselves checked against measurements. In 356 oxide cells both constants were a median 2% above those of a method in VASP, whose static constant erred by about 25% against measured oxides. That one was 1.6 to 1.8 times too high for five of nine films with much La or Zr, and only 0.4 to 0.6 of the four highest measured constants, those of Nb₂O₅, SrTa₂O₆, LaLuO₃ and a bismuth borate.", "electronic_dielectric_constant": 3.85, "static_dielectric_constant": 10.2, "mean_born_charges_e": {"B": 1.69, "La": 4.02, "N": -2.44, "O": -2.1, "Si": 3.18}}, "notes_on_the_results": {"caution": ["In this cell, as last relaxed in r²SCAN+rVV10 by our DFT code, boron has only two neighbours within 2 Å at 2 of 3 sites. The learned potential's fast quench often leaves such atoms, which a real glass needn't have. In r²SCAN+rVV10, cells with them typically have a harmonic mode at 1,800 to 2,100 cm⁻¹, which cells without them lack."]}, "run_times": ["r²SCAN+rVV10 relaxation, perturbation theory with a field and Allen–Feldman sums in our DFT code (98 atoms): 304 s on 16 vCPUs (AMD EPYC)."]}